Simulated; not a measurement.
{"formula": "C9H8INO2S", "space_group": "P-1", "property": "spin–orbit splittings at the band edges", "method": {"name": "r²SCAN with spin–orbit coupling", "program": "dft", "known_error": "In our tests on 11 semiconductors with no atom heavier than tellurium, r²SCAN's split-off energies were typically 5% under the measured ones (in Carrier and Wei, arXiv:cond-mat/0403409), while its gaps are usually too narrow, and its spin splittings have had only one test against measurement (Sakano et al., arXiv:1205.3005)."}, "notes": ["The bands, and so the gap, were made self-consistent with spin–orbit coupling, with no atom moved.", "The crystal has an inversion, which with time reversal keeps every level twofold, so no band's spins are split.", "Coordinates of k are in the reciprocal axes of the conventional cell.", "The remaining notes are on the crystal's structure and ground state.", "In a crystal of molecules, the gap in r²SCAN+rVV10 was typically 35 to 45% narrower than by G₀W₀ in our tests."], "values": {"r²SCAN_gap_without_the_coupling_eV": 2.9, "r²SCAN_gap_with_the_coupling_eV": 2.87, "valence_top_at": "zone-boundary point k = (0.5, 0, 0.5)", "conduction_bottom_at": "Γ", "valence_spin_splitting_meV": 0, "valence_spin_splitting_coefficient_α_eV_Å": 0, "conduction_spin_splitting_meV": 0, "conduction_spin_splitting_coefficient_α_eV_Å": 0}, "structure": {"cell": {"a": 4.176, "b": 9.198, "c": 13.615, "alpha": 87.54, "beta": 82.3, "gamma": 86.71}, "sites": [["C", "2i", 0.0891, 0.1809, 0.068], ["C", "2i", 0.0492, 0.6923, 0.9889], ["C", "2i", 0.149, 0.281, 0.5676], ["C", "2i", 0.3018, 0.2442, 0.6523], ["C", "2i", 0.301, 0.65, 0.134], ["C", "2i", 0.3464, 0.1012, 0.6876], ["C", "2i", 0.4034, 0.5089, 0.6875], ["C", "2i", 0.4195, 0.3492, 0.711], ["C", "2i", 0.4512, 0.7186, 0.2097], ["H", "2i", 0.1352, 0.3815, 0.9794], ["H", "2i", 0.0984, 0.892, 0.9008], ["H", "2i", 0.1992, 0.2226, 0.1288], ["H", "2i", 0.2747, 0.1182, 0.0209], ["H", "2i", 0.2549, 0.5661, 0.7477], ["H", "2i", 0.2373, 0.6288, 0.9431], ["H", "2i", 0.3008, 0.5331, 0.6188], ["H", "2i", 0.3565, 0.4476, 0.3197], ["O", "2i", 0.1948, 0.7498, 0.0694], ["O", "2i", 0.2759, 0.5194, 0.1298], ["N", "2i", 0.0179, 0.3104, 0.4991], ["S", "2i", 0.4738, 0.9057, 0.2077], ["I", "2i", 0.2208, 0.9154, 0.6259]], "relaxed_in": "r²SCAN+rVV10", "starting_structure": "a measured one from the Crystallography Open Database"}, "ground_state": {"method": "r²SCAN+rVV10", "program": "dft", "energy_above_hull_meV_per_atom": 296, "magnetic_order": "none"}, "notes_on_the_results": {"notes": ["Without the coupling, neither edge is a threefold level that lies clear of the other bands, so no split-off energy is given.", "The remaining notes are on the crystal's structure and ground state.", "Its volume ends 7% smaller than in the measured structure from which it began. The calculation leaves out thermal and zero-point expansion."]}, "run_times": {"this_property": ["r²SCAN single point, 2 runs (44 atoms): 10 s (20 k-points) and 28 s (80 k-points) on 16 vCPUs (Intel Xeon).", "r²SCAN single point with band energies, 3 runs (44 atoms, 20 k-points): from 14 s (bands at 15 k-points) to 42 s (bands at 107 k-points) on 16 vCPUs (Intel Xeon), summing to 75 s.", "r²SCAN+SOC single point with band energies (44 atoms, 20 k-points, with a search for the band edges over many further k-points): 21 s on 16 vCPUs (Intel Xeon).", "Together these used 36 vCPU-minutes."]}}